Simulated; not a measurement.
{"material": "amorphous Ge₁₂Se₅₀Te₃₈", "nominal_atomic_percent": {"Ge": 12.0, "Se": 50.0, "Te": 38.0}, "how_its_cells_were_made": "A learned potential (a NEP) cooled 6 melts of about 100 atoms (starting temperature 1200 K) at 0.7 K/ps, under 0.3 GPa, and another, PET-MAD, annealed them. VASP, in r²SCAN+rVV10 without spin, then relaxed each glass's atoms and volume at 0 K. The melts were cooled under a load, which was chosen to bring six trial glasses near their measured densities. So fast a quench leaves more disorder than a real glass has, and the composition may really crystallise or unmix.", "cell": "Number 4 of 6. One cell's values scatter about the glass's.", "atoms_in_the_cell": {"Ge": 12, "Se": 50, "Te": 38}, "structure": {"method": "A learned potential's quench, last relaxed in r²SCAN+rVV10 by our DFT code.", "cubic_cell_side_angstrom": 14.824, "positions_angstrom": {"Ge": [[7.2, 8.17, 3.76], [3.12, 11.6, 9.84], [7.19, 13.96, 5.2], [12.8, 10.53, 1.51], [4.98, 2.0, 13.36], [4.18, 13.91, 12.55], [9.73, 10.73, 14.51], [12.71, 8.11, 7.18], [0.52, 5.42, 10.09], [13.65, 10.26, 4.48], [6.04, 11.3, 2.73], [8.02, 6.84, 6.45]], "Se": [[1.03, 3.92, 8.27], [12.3, 2.32, 3.96], [8.32, 10.98, 10.36], [4.98, 12.0, 11.41], [1.09, 4.21, 12.08], [13.72, 11.53, 14.35], [10.97, 3.02, 12.65], [13.58, 14.27, 6.11], [9.82, 12.93, 0.52], [12.76, 12.14, 3.28], [11.69, 9.66, 5.69], [6.04, 8.04, 5.86], [3.66, 1.86, 2.2], [5.78, 13.59, 3.32], [3.79, 10.24, 8.11], [5.9, 11.46, 0.34], [9.62, 14.28, 8.59], [2.11, 13.46, 13.63], [14.54, 8.09, 13.49], [1.74, 12.93, 4.2], [3.33, 2.87, 0.04], [4.36, 3.83, 3.38], [4.03, 1.11, 11.31], [2.55, 13.73, 8.92], [12.67, 9.1, 9.4], [8.09, 10.35, 3.38], [9.16, 6.96, 4.36], [5.69, 14.66, 14.25], [14.16, 0.56, 12.87], [9.11, 3.32, 6.98], [0.12, 7.77, 6.39], [9.38, 7.83, 8.12], [6.42, 1.2, 6.09], [13.81, 3.1, 0.51], [11.1, 10.47, 12.52], [6.88, 3.34, 12.91], [12.69, 2.77, 7.82], [1.84, 7.4, 10.03], [4.14, 10.43, 3.88], [14.06, 8.84, 2.56], [7.18, 4.66, 6.95], [7.02, 12.19, 6.8], [7.13, 1.76, 10.0], [10.86, 9.27, 1.18], [13.0, 5.89, 10.23], [10.64, 7.12, 13.23], [4.01, 6.25, 14.15], [5.96, 7.26, 1.95], [0.87, 12.69, 1.97], [11.44, 6.18, 7.21]], "Te": [[13.89, 3.35, 5.65], [9.68, 14.17, 4.59], [9.57, 12.12, 7.2], [7.5, 3.71, 0.62], [3.13, 13.64, 1.15], [13.11, 6.22, 12.93], [13.92, 0.55, 8.36], [14.25, 12.58, 10.66], [12.72, 11.51, 8.56], [2.19, 4.94, 4.05], [3.55, 4.17, 8.53], [1.42, 5.76, 1.48], [7.0, 7.08, 11.2], [8.47, 3.36, 3.73], [11.43, 2.31, 0.2], [1.15, 10.57, 11.25], [8.89, 0.96, 2.46], [0.71, 0.42, 4.74], [3.59, 6.91, 8.22], [3.73, 13.16, 6.69], [13.5, 5.44, 1.67], [11.0, 12.83, 11.61], [12.52, 13.86, 14.43], [7.99, 6.41, 0.61], [9.33, 2.85, 9.53], [7.48, 13.83, 10.01], [4.1, 8.65, 13.29], [7.15, 9.14, 9.17], [8.6, 13.71, 12.8], [7.37, 9.71, 14.1], [3.85, 0.98, 5.81], [12.37, 1.29, 11.25], [3.57, 4.8, 12.09], [9.4, 5.87, 11.28], [0.88, 10.2, 6.09], [2.92, 8.6, 2.55], [11.04, 4.45, 3.39], [2.26, 9.83, 0.2]]}}, "density": {"method": "The volume that VASP's r²SCAN+rVV10 gave after the learned potential's quench.", "known_error": "It was about 4% under the measured density in 32 chalcogenide glasses and films.", "g_per_cm3": 4.93}, "thermal_conductivity": {"method": "Calculated by the harmonic theory of Allen and Feldman, in r²SCAN+rVV10 without spin, by our plane-wave PAW DFT code. That relaxed the cell's atoms again at its volume, to 0.003 eV/Å, and found its force constants by perturbation theory, at 300 eV and Γ. They were interpolated to 4×4×4 wavevectors. The long-ranged forces of the Born charges are left out in this cell, where the filled and empty levels at that k-point, which may be a defect's, lie within 0.5 eV, and the levels there are smeared by 0.05 eV. A mode's diffusivity sums its couplings to the others by the heat flux, and we gave that sum's delta function a Gaussian's standard deviation of 0.31 meV, which is four spacings of the lower half of the modes. The modes have Bose–Einstein statistics, and the structure is frozen at every temperature. Anharmonicity, the long free paths of sound waves, any electrons' heat and a film's interfaces are left out.", "known_error": "It usually reads low, and it failed its check on changes. For about 35 chalcogenide glasses and films at room temperature, it gave a median of about 0.75 of the measured value, and 0.6 to 1.15 for eight in ten. Most bulk selenides read about 0.7, as did Ge₂Sb₂Te₅, the best-measured film, while one laboratory's films and two Te-rich glasses mostly read high. It followed the changes among bulk Ge–Ga–Se glasses, but among like tellurides it did worse than assuming none. Other temperatures are unchecked, and many such glasses soften or crystallise below 600 K.", "at_300_k_w_per_m_k": 0.125, "along_x_y_and_z_at_300_k_w_per_m_k": [0.114, 0.125, 0.137], "by_temperature_w_per_m_k": {"100 K": 0.118, "150 K": 0.123, "200 K": 0.124, "250 K": 0.125, "300 K": 0.125, "400 K": 0.126, "500 K": 0.126, "600 K": 0.126}}, "run_times": ["r²SCAN+rVV10 relaxation, perturbation theory and Allen–Feldman sums in our DFT code (100 atoms): 2,758 s on 16 vCPUs (AMD EPYC)."]}